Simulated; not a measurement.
{"material": "amorphous As₄₅In₁₅Se₄₀", "nominal_atomic_percent": {"As": 45.0, "In": 15.0, "Se": 40.0}, "how_its_cells_were_made": "A learned potential (a NEP) cooled 6 melts of about 100 atoms (starting temperature 1200 K) at 0.7 K/ps, under 0.3 GPa, and another, PET-MAD, annealed them. VASP, in r²SCAN+rVV10 without spin, then relaxed each glass's atoms and volume at 0 K. The melts were cooled under a load, which was chosen to bring six trial glasses near their measured densities. So fast a quench leaves more disorder than a real glass has, and the composition may really crystallise or unmix.", "cell": "Number 5 of 6. One cell's values scatter about the glass's.", "atoms_in_the_cell": {"As": 45, "In": 15, "Se": 40}, "structure": {"method": "A learned potential's quench, last relaxed in r²SCAN+rVV10 by our DFT code.", "cubic_cell_side_angstrom": 14.09, "positions_angstrom": {"As": [[7.11, 10.83, 8.27], [5.61, 8.77, 8.12], [2.93, 3.44, 9.19], [8.75, 0.3, 0.07], [9.62, 4.83, 8.16], [13.63, 9.86, 5.43], [10.91, 1.54, 5.08], [7.02, 6.86, 7.36], [7.95, 10.85, 3.96], [5.72, 13.2, 12.65], [7.23, 10.65, 10.73], [3.72, 2.39, 12.66], [12.59, 8.91, 7.45], [1.8, 13.53, 12.24], [11.51, 7.14, 6.07], [3.83, 1.51, 7.93], [5.07, 0.04, 0.75], [5.74, 8.61, 10.6], [11.42, 10.76, 4.71], [7.13, 1.16, 12.46], [2.5, 13.07, 1.79], [10.38, 8.53, 4.37], [11.03, 6.83, 1.15], [7.24, 13.7, 1.93], [8.43, 9.16, 5.71], [6.1, 3.63, 5.81], [5.55, 10.44, 3.39], [5.64, 7.37, 1.93], [1.89, 6.17, 8.43], [8.61, 6.33, 0.73], [2.14, 11.72, 13.82], [7.27, 7.16, 4.93], [3.25, 7.51, 1.34], [11.99, 12.84, 7.12], [5.1, 8.12, 4.24], [10.77, 10.68, 7.14], [3.95, 0.28, 11.4], [0.57, 1.26, 13.37], [2.89, 5.0, 1.35], [0.14, 11.87, 6.67], [1.82, 1.31, 1.38], [4.85, 3.42, 10.77], [5.67, 2.32, 0.07], [10.54, 9.29, 1.16], [3.79, 2.69, 5.75]], "In": [[13.46, 0.95, 2.46], [10.09, 1.88, 9.99], [2.28, 13.17, 5.28], [10.09, 5.14, 11.81], [1.65, 7.08, 4.63], [3.42, 10.62, 8.09], [13.09, 4.2, 9.5], [12.53, 4.32, 3.67], [9.87, 2.45, 1.85], [10.63, 8.93, 12.61], [0.83, 13.72, 9.7], [6.22, 13.88, 6.28], [10.55, 12.2, 11.15], [2.2, 6.17, 12.2], [13.56, 11.45, 13.92]], "Se": [[13.07, 6.82, 4.19], [12.02, 6.65, 13.04], [3.72, 9.89, 10.63], [9.53, 12.22, 13.63], [8.81, 13.78, 9.97], [3.02, 8.43, 13.3], [10.97, 0.16, 3.06], [11.09, 6.24, 9.44], [2.05, 8.9, 2.8], [7.5, 1.75, 2.93], [4.65, 5.65, 11.56], [8.32, 12.76, 5.35], [1.08, 2.48, 10.36], [7.23, 2.03, 7.19], [5.43, 12.59, 8.47], [12.31, 13.77, 9.35], [0.94, 4.96, 0.04], [8.33, 3.97, 10.03], [0.42, 6.62, 10.35], [3.57, 10.97, 5.53], [12.63, 10.57, 11.63], [2.14, 4.73, 3.6], [8.32, 7.22, 12.64], [9.46, 9.78, 10.31], [4.38, 0.67, 4.51], [0.51, 12.64, 3.4], [12.85, 9.75, 1.62], [11.18, 2.96, 7.82], [12.38, 3.3, 1.3], [8.77, 4.08, 14.0], [6.45, 9.49, 1.24], [13.29, 2.16, 5.03], [5.21, 5.22, 7.44], [0.29, 4.86, 7.25], [1.82, 8.17, 6.98], [10.01, 3.76, 4.34], [11.81, 2.99, 11.61], [12.72, 13.96, 13.85], [1.64, 0.71, 7.33], [0.87, 11.12, 8.84]]}}, "density": {"method": "The volume that VASP's r²SCAN+rVV10 gave after the learned potential's quench.", "known_error": "It was about 4% under the measured density in 32 chalcogenide glasses and films.", "g_per_cm3": 4.9}, "thermal_conductivity": {"method": "Calculated by the harmonic theory of Allen and Feldman, in r²SCAN+rVV10 without spin, by our plane-wave PAW DFT code. That relaxed the cell's atoms again at its volume, to 0.003 eV/Å, and found its force constants by perturbation theory, at 300 eV and Γ. They were interpolated to 4×4×4 wavevectors, with the long-ranged forces of the Born charges. A mode's diffusivity sums its couplings to the others by the heat flux, and we gave that sum's delta function a Gaussian's standard deviation of 0.43 meV, which is four spacings of the lower half of the modes. The modes have Bose–Einstein statistics, and the structure is frozen at every temperature. Anharmonicity, the long free paths of sound waves, any electrons' heat and a film's interfaces are left out.", "known_error": "It usually reads low, and it failed its check on changes. For about 35 chalcogenide glasses and films at room temperature, it gave a median of about 0.75 of the measured value, and 0.6 to 1.15 for eight in ten. Most bulk selenides read about 0.7, as did Ge₂Sb₂Te₅, the best-measured film, while one laboratory's films and two Te-rich glasses mostly read high. It followed the changes among bulk Ge–Ga–Se glasses, but among like tellurides it did worse than assuming none. Other temperatures are unchecked, and many such glasses soften or crystallise below 600 K.", "at_300_k_w_per_m_k": 0.145, "along_x_y_and_z_at_300_k_w_per_m_k": [0.147, 0.142, 0.146], "by_temperature_w_per_m_k": {"100 K": 0.13, "150 K": 0.139, "200 K": 0.142, "250 K": 0.144, "300 K": 0.145, "400 K": 0.146, "500 K": 0.147, "600 K": 0.147}}, "dielectric_response": {"method": "Perturbation theory in r²SCAN+rVV10 by our DFT code, on one shifted k-point, with the ions' part from the harmonic modes at Γ. One soft mode can dominate that part in a cell.", "known_error": "These weren't checked against measurements, and defect levels in a quenched cell's gap can inflate them. In 99 chalcogenide cells the electronic constant was a median 6% above that of a method in VASP, and the static one 9%.", "electronic_dielectric_constant": 9.16, "static_dielectric_constant": 15.3, "mean_born_charges_e": {"As": 0.51, "In": 3.16, "Se": -1.76}}, "run_times": ["r²SCAN+rVV10 relaxation, perturbation theory with a field and Allen–Feldman sums in our DFT code (100 atoms): 1,038 s on 16 vCPUs (AMD EPYC)."]}